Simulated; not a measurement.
{"formula": "VMo2Ir3", "space_group": "Pmmm", "property": "orbital make-up of the electronic states", "method": {"name": "r²SCAN, with Löwdin's projections of the states", "program": "our DFT code", "known_error": "In our tests on 61 crystals, our DFT code and VASP agreed within 0.05 eV on a centre and 1 point on a share nine times in ten, but another choice of orbitals often changes a share by 10 to 60% of itself, and typically moves a centre by 0.1 eV, or by 0.3 for an early metal's d and 0.7 for a metal's p."}, "notes": ["Our DFT code projects the states on free atoms' orbitals, made orthogonal by Löwdin's method, and our own script averages over energy, so counts and shares are approximate.", "A shell's centre is the mean energy of the middle 80% of its filled states, over all its element's atoms, and its marks are the means around their 10% and 90% points. Its count includes its share of the bonds, so a formally empty shell has one too.", "Energies are from the Fermi level, and states are counted down to −12 eV, or −17 for V 3d and Mo 4d. A shell may have gaps between its marks, so its centre is a mean and needn't be a level. Weight in a distant band can pull a mark far out, and the centre too.", "Densities of states are of both spins, and are converged to about 5%, except beside narrow peaks and in dips. Those at the Fermi level are averaged over about 0.1 eV, so beside a steep edge they take in its tail.", "The rest of the states lies in shells that aren't named, such as most elements' outer s, or in no orbital, as between the atoms. Most metals' empty p shells aren't projected on, so their neighbours' counts and shares take in part of that weight.", "These states are calculated without spin–orbit coupling, which would split Ir 5d."], "values": {"filled_shells": {"V 3d": {"electrons_per_atom": 3.8, "centre_eV": -1.95, "lower_mark_eV": -5.1, "upper_mark_eV": -0.3}, "Mo 4d": {"electrons_per_atom": 5.2, "centre_eV": -3.02, "lower_mark_eV": -5.9, "upper_mark_eV": -0.6}, "Ir 5d": {"electrons_per_atom": 7.8, "centre_eV": -3.5, "lower_mark_eV": -5.7, "upper_mark_eV": -1.1}}, "states_at_the_fermi_level_per_eV_per_atom": 0.69, "mean_states_per_eV_per_atom_in_ranges_from_the_fermi_level": {"−1.5 to 0 eV": 1.03, "−0.3 to 0 eV": 0.85, "0 to 0.3 eV": 0.57, "0 to 1.5 eV": 0.78}, "shares_at_the_fermi_level_percent": {"Mo 4d": 31, "Ir 5d": 31, "V 3d": 28, "the rest": 9}, "states_at_the_fermi_level_per_eV_per_atom_of_its_element": {"V 3d": 1.16, "Mo 4d": 0.65, "Ir 5d": 0.43}}, "structure": {"cell": {"a": 2.744, "b": 3.837, "c": 8.211}, "sites": [["V", "1a", 0, 0, 0], ["Mo", "2q", 0, 0, 0.3312], ["Ir", "1h", 0.5, 0.5, 0.5], ["Ir", "2t", 0.5, 0.5, 0.1631]], "relaxed_in": "r²SCAN", "starting_structure": "a calculated one from the Alexandria database"}, "ground_state": {"method": "r²SCAN", "program": "our DFT code", "energy_above_hull_meV_per_atom": 39, "magnetic_order": "none"}, "notes_on_the_results": {"notes": ["Within 1.5 eV of the Fermi level the density of states, per eV and atom and averaged over about 0.1 eV, is highest (1.23) at −1.35 eV. Within 1.5 eV of the Fermi level it is lowest (0.48) at +0.45 eV."]}, "run_times": {"this_property": ["Our DFT code, r²SCAN single point with density of states (6 atoms, 585 k-points, 3,264-point k-mesh for the density of states): 15 s on 16 vCPUs (AMD EPYC)."]}}